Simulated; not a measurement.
{"formula": "YScNiRu", "space_group": "F-43m", "property": "Mössbauer parameters", "of": {"nucleus": "99Ru"}, "method": {"name": "r²SCAN", "program": "dft", "known_error": "In our tests its isomer shifts missed 11 measured ones by 0.06 mm/s on average, of a range of 1.9."}, "notes": ["The parameters are for atoms at rest. Velocities are for the γ ray of 89.4 keV.", "The hyperfine field rests on the calculated magnetic order, leaves out its orbital and dipolar parts, which can be as large, and isn't given as a value. In our tests on two oxides, with parallel spins, it was 0.9 and 2.9 times the measured one.", "The isomer shift is against Ru metal, from the density at the nucleus by a straight line that is fitted to the measured shifts of 11 sites. Four of those are complex ions, which we calculated in salts of our own choice."], "caution": "The crystal's structure or ground state is in some doubt; see the notes after the results.", "structure": {"cell": {"a": 6.566}, "sites": [["Y", "4a", 0, 0, 0], ["Sc", "4b", 0.5, 0.5, 0.5], ["Ni", "4c", 0.25, 0.25, 0.25], ["Ru", "4d", 0.75, 0.75, 0.75]], "relaxed_in": "r²SCAN", "starting_structure": "a calculated one from the Alexandria database"}, "values": {"sites": {"Ru": {"isomer_shift_mm_per_s": 0.04, "quadrupole_coupling_mm_per_s": 0, "contact_hyperfine_field_T": null}}}, "ground_state": {"method": "r²SCAN", "program": "dft", "energy_above_hull_meV_per_atom": 54, "magnetic_order": "ferromagnetic"}, "notes_on_the_results": {"notes": ["At Ru the calculation gives a contact hyperfine field of +37.9 T, counted as positive along the crystal's net spin moment.", "By Löwdin's projections, Ru's d orbitals hold 7.64 electrons. These counts move charge from anions to cations, so they compare only between sites with like neighbours, and to about 0.03 electron.", "The remaining notes are on the crystal's structure and ground state.", "DFT often gives a metal weak moments that the real one lacks, so this one's may not be real."]}, "run_times": {"this_property": ["r²SCAN single point with electric field gradients (4 atoms, 24×24×24 k-mesh, spin-polarised): 1.9 min on 16 vCPUs (Intel Xeon).", "r²SCAN single point with electric field gradients, 2 runs (4 atoms, 18×18×18 k-mesh, spin-polarised): 3.2 to 3.5 min each on 4 vCPUs (Intel Xeon).", "r²SCAN single point (4 atoms, 14×14×14 k-mesh, spin-polarised): 1.7 min on 4 vCPUs (Intel Xeon).", "Together these used 64 vCPU-minutes."]}}